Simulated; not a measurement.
{"formula": "CuI", "space_group": "P-3m1", "property": "band gap under pressure", "method": {"name": "r²SCAN+rVV10, from cells of slightly less and more volume with the shape and atoms relaxed, at 0 K", "program": "dft", "known_error": "In our tests of r²SCAN on nine mostly stiff crystals without moments, the gap's dE/d ln V was on average 1.0 eV from the measured one and its dE/dP 7 meV per GPa, though a soft crystal's error per GPa can be many times that."}, "notes": ["Its molecules, chains or layers are only weakly bound to one another, so the modulus, and any slope per GPa, is rough.", "The slopes leave out spin–orbit coupling, which can change them.", "The remaining notes are on the crystal's structure and ground state.", "r²SCAN binds monovalent Cu in halides too weakly against divalent Cu and the metal, by 0.3 to 0.5 eV for each Cu atom in our tests against measurement. So it makes the real CuCl, CuBr and CuI unstable, and halides with less Cu too stable.", "r²SCAN+rVV10 puts Cu's and Ag's filled d levels too high, so such a compound's gap is typically 1 to 2 eV too narrow, and can close.", "With spin–orbit coupling a gap in r²SCAN+rVV10 is usually too narrow, so it needn't be nearer the real one than the gap without."], "caution": "Some of these results are doubtful; see the notes after them.", "structure": {"cell": {"a": 4.095, "c": 7.211}, "sites": [["Cu", "2d", "1/3", "2/3", 0.0927], ["I", "2d", "1/3", "2/3", 0.7356]], "relaxed_in": "r²SCAN+rVV10", "starting_structure": "a calculated one from the Open Quantum Materials Database"}, "values": {"gap_slope_with_pressure_meV_per_GPa": 16.7, "gap_slope_with_log_volume_eV": -0.39, "least_direct_gap_slope_with_log_volume_eV": -0.39, "hydrostatic_bulk_modulus_GPa": 23.3}, "measured": ["Measured on CuI (F-43m): bulk modulus 36.6 GPa (powder, high-pressure neutron diffraction).", "Measured on CuI (F-43m): bulk modulus 35.5 GPa."], "ground_state": {"method": "r²SCAN+rVV10", "program": "dft", "energy_above_hull_meV_per_atom": 13, "band_gap_eV": 2.09, "band_gap_with_spin_orbit_eV": 1.86, "magnetic_order": "none"}, "notes_on_the_results": {"notes": ["With 2% less and more volume (steps of 0.02 in ln V), and the shape and atoms relaxed, the pressure changes by +0.51 and −0.42 GPa, which is a bulk modulus of 23.3 GPa. Each 1% of volume changes a by 0.21% and c by 0.57%.", "The r²SCAN+rVV10 gap changes by +10 meV when squeezed and by −6 meV when stretched, so dE/d ln V is −0.39 eV and dE/dP is 16.7 meV per GPa.", "The gap stays direct, so the least direct gap has nearly the same slope.", "A slope of under 1 eV in the volume is within the method's error, so even its sign is unsure."]}, "run_times": {"this_property": ["r²SCAN+rVV10 relaxation in a fixed cell, 7 runs (4 atoms, 405 k-points): from 7 s (1 step) to 13 s (4 steps) on 4 vCPUs (AMD EPYC), summing to 68 s.", "r²SCAN+rVV10 single point with band energies, 3 runs (4 atoms, 144 k-points, bands at 46 k-points): 6 to 8 s each on 4 vCPUs (AMD EPYC), summing to 21 s.", "Together these used 5.9 vCPU-minutes."]}}